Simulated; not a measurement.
{"formula": "Li3TbDy2S6", "space_group": "C2/m", "property": "refractive index and optical absorption", "method": {"name": "r²SCAN by independent particles, moved to HSE06's gap, without excitons, local fields, phonons or spin–orbit coupling", "program": "our DFT code", "known_error": "We have no test with 4f electrons held in the core, and in our tests on 54 other crystals with direct gaps over 1.2 eV, it missed the refractive index measured below the gap by 3% on average."}, "notes": ["The 4f electrons of Tb and Dy are held in the core, so every transition from or to them is missing, and the real crystal can absorb light below these onsets.", "The onsets share the error of HSE06's gap. In our tests on six semiconductors with 4f electrons in the core, HSE06's gap was narrower than the measured one, mostly an edge of absorption, by 0.35 eV on average and by up to 0.6.", "Coordinates of k are in the reciprocal axes of the conventional cell.", "The remaining notes are on the crystal's structure and ground state.", "Tb and Dy are calculated as trivalent, with their 4f electrons held in the core, so those moments and levels are left out. Their PAW files are pslibrary's, regenerated with an added f projector that was set by agreement with VASP.", "The gap in r²SCAN is usually too narrow, but the 4f levels that are left out, above all Pr's and Tb's, can really lie inside a wide gap, and make the real one narrower still."], "values": {"refractive_index_at_long_wavelengths": 2.33, "electronic_permittivity": 5.42, "refractive_index_at_589_nm": 2.45, "refractive_index_at_589_nm_by_polarisation": {"perpendicular to the ab plane": 2.37, "along b": 2.48, "along a": 2.48}, "birefringence_at_long_wavelengths": 0.097, "birefringence_at_589_nm": 0.118, "abbe_number": 15, "onset_of_direct_absorption_at_1_per_μm_eV": 3.84, "onset_above_band_gap_eV": 1.01, "onset_of_direct_absorption_at_10_per_μm_eV": 3.9, "direct_absorption_at_589_nm_per_μm": 0, "efficiency_of_an_ideal_solar_cell_0.5_μm_thick_by_direct_absorption_percent": 0.1}, "structure": {"cell": {"a": 6.773, "b": 11.731, "c": 6.572, "beta": 110.09}, "sites": [["Li", "2a", 0, 0, 0], ["Li", "4g", 0, 0.3326, 0], ["Tb", "2d", 0, 0.5, 0.5], ["Dy", "4h", 0, 0.1666, 0.5], ["S", "4i", 0.2487, 0, 0.75], ["S", "8j", 0.2494, 0.1673, 0.2503]], "relaxed_in": "r²SCAN", "starting_structure": "a calculated one from the Alexandria database"}, "ground_state": {"method": "r²SCAN", "program": "our DFT code", "energy_above_hull_meV_per_atom": 0, "magnetic_order_without_4f_moments": "none"}, "notes_on_the_results": {"notes": ["Every transition is moved up by 0.56 eV, which makes the least direct gap 3.36 eV, as in HSE06. The band gap in HSE06 is 2.82 eV, and without phonons nothing is absorbed between the two.", "The transition across r²SCAN's least direct gap, at the zone-boundary point k = (0.5, 0.5, −0.5), is forbidden or nearly so: its Kane energy 2|p|²/m is under 0.01 eV. The first transition at that point whose mean Kane energy is 1 eV or more lies 0.52 eV higher.", "Direct absorption that is under 1 per μm, but can still matter in a thick piece, begins at the least direct gap of 3.36 eV.", "The polarisations' onsets lie close together: their spread, from where one reaches 1 per μm to where all do, is 0.02 eV.", "Up to 10 eV, the mean ε₂, smoothed by 0.1 eV, has peaks of 9.5 at 4.6 eV and 10 at 7.1 eV.", "Sunlight (AM1.5G) offers 2.9 mA/cm² above the band gap of 2.82 eV, of which a film 500 nm thick on a mirror, with no reflection at its front, absorbs 0.1 by direct transitions. With only the radiative loss of a perfect absorber with that gap, a film's efficiency would be 0.1%. With so indirect a gap a real film also absorbs with a phonon's help, as silicon does, and could be far more efficient."]}, "run_times": {"this_property": ["Our DFT code, HSE06 single point with band energies (12 atoms, 36 k-points, bands at 3 k-points): 2.2 min on 16 vCPUs (Intel Xeon).", "Our DFT code, r²SCAN single point with independent-particle optics (12 atoms, 80 k-points, 102 bands, k·p interpolation between the k-points): 1.7 min on 4 vCPUs (Intel Xeon).", "Our DFT code, r²SCAN single point with independent-particle optics (12 atoms, 80 k-points, 1 k-point for the optics, 38 empty bands): 29 s on 4 vCPUs (Intel Xeon).", "Together these used 45 vCPU-minutes."]}}